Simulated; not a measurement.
{"series": "Cr through openings in monolayer h-BN", "what_changes": "the opening", "about": "These values are gathered from the members' own records, and the series may have further members that aren't given here. A pair of members is compared in the methods that have both. The methods disagree on it if two put it in opposite orders, each by more than any stated margin, and it's otherwise too close to tell if one is within that margin. Signs are counted likewise. A percentage is null where the mean size is within the margin. Agreement between methods doesn't show that they're right.", "quantities": [{"quantity": "the barrier for one neutral atom to pass through, from where it lands on the upper face (0 where it falls into the opening; a low one can hide a deep trap, as it leaves out the energy to get away), in eV", "methods_and_checks": ["Plane-wave PAW DFT in our DFT code, on a neutral, free-standing sheet. r²SCAN+rVV10 (in TaS₂ and NbS₂, rev-vdW-DF2) relaxed the minima and paths, which the learned potential PET-MAD-S 1.6 proposed, and the other functionals are single points at its structures. The barriers are unchecked, as we found no measured one for a metal's passage through a known opening. Against related measurements, mostly on supported sheets or bulk crystals, r²SCAN+rVV10 missed two of our marks. Taking a top under the free atom's energy plus 0.3 eV as passable, it gave 4 of 5 reported outcomes (3 of them inferred with DFT's help), but not the only one that was blocked, Au at bilayer silica. For K on graphene it gave a binding 46% (0.46 eV) stronger, and a height just over 7% lower, than those on graphite, against marks of 25% and 7%. It met our marks on 6 bond lengths in graphene's holes (1.2% off on average; 4 are EXAFS fits of N-doped carbon powders) and on adatoms' sites and magnetism (5 of 6 right, but not Co's site). The search can miss a lower path or minimum. A second one, with other random starts and twice the effort, moved 5 of 58 random cases' barriers by over 0.1 eV: one down by 0.4 eV (53%), and four up by 8 to 14%. Another learned potential led DFT to a barrier over 0.1 eV lower in 2 of 27 (by 4 to 5%), and to such a deeper minimum in 1 of 28 (by 7% of its binding). Cells about twice as large moved 10 barriers by 0.05 eV on average (1.5% of their mean, but 45% of the smallest), and their binding energies by up to 7%, though the cases that depend most on the k-mesh weren't among them. In 4 cases VASP, on the same structures, differed by up to 0.02 eV in the barrier (at most 8%) and up to 0.13 eV in the binding energy (29% of that one)."], "members": [{"member": "a 21.8° tilt boundary of pentagons and heptagons, with B–B bonds", "note": "In r²SCAN+rVV10 the cell's moment is 6 μB at the upper landing and 2 at the top, so the barrier assumes that the spin changes freely on the way.", "r²SCAN+rVV10": 2.96, "HSE06+rVV10": 3.46, "rev-vdW-DF2": 2.28, "RPBE": 2.46}, {"member": "a 21.8° tilt boundary of pentagons and heptagons, with N–N bonds", "note": "A trap lies on the path, out of which the atom has to climb about 2.0 eV in r²SCAN+rVV10, more than the barrier from above. On the way from below the atom meets a trap, out of which it has to climb about 2.6 eV in r²SCAN+rVV10, more than the barrier from that side.", "r²SCAN+rVV10": 1.1, "HSE06+rVV10": 1.45, "rev-vdW-DF2": 1.07, "RPBE": 1.16}, {"member": "a Stone–Wales defect", "note": "In the atom's deepest minimum the rotated bond has turned back, so the defect is gone, which gains the sheet alone 7.2 eV in r²SCAN+rVV10. So no binding energy is given. A trap lies on the path, out of which the atom has to climb about 2.5 eV in r²SCAN+rVV10, more than the barrier from above. On the way from below the atom meets a trap, out of which it has to climb about 2.5 eV in r²SCAN+rVV10, more than the barrier from that side. The highest hop stays outside the sheet, on one face, so the crossing itself is easier than the barrier.", "r²SCAN+rVV10": 0.48, "HSE06+rVV10": 0.73, "rev-vdW-DF2": 0.48, "RPBE": 0.51}, {"member": "no defect", "note": "In r²SCAN+rVV10 the cell's moment is 6 μB at the upper landing and 4 at the top, so the barrier assumes that the spin changes freely on the way.", "r²SCAN+rVV10": 6.04, "HSE06+rVV10": 6.55, "rev-vdW-DF2": 5.63, "RPBE": 5.64}, {"member": "a single B vacancy", "note": "In r²SCAN+rVV10 the opening holds the atom 8.9 eV more tightly than the perfect sheet does, so getting away costs more than passing.", "r²SCAN+rVV10": 1.65, "HSE06+rVV10": 1.57, "rev-vdW-DF2": 1.43, "RPBE": 1.45}, {"member": "a single B vacancy whose 3 rim atoms are replaced by O", "note": "In r²SCAN+rVV10 the cell's moment is 6 μB at the upper landing and 4 at the top, so the barrier assumes that the spin changes freely on the way.", "r²SCAN+rVV10": 2.47, "HSE06+rVV10": 2.59, "rev-vdW-DF2": 2.35, "RPBE": 2.32}, {"member": "a single N vacancy", "r²SCAN+rVV10": 2.58, "HSE06+rVV10": 2.71, "rev-vdW-DF2": 2.59, "RPBE": 2.66}, {"member": "a divacancy", "note": "In r²SCAN+rVV10 the opening holds the atom 6.4 eV more tightly than the perfect sheet does, so getting away costs more than passing.", "r²SCAN+rVV10": 0.17, "HSE06+rVV10": 0.19, "rev-vdW-DF2": 0.16, "RPBE": 0.19}, {"member": "a four-atom hole (one B and its three neighbours)", "note": "From above the atom relaxes as far as it does from below, so no barrier was found on the way in. What holds it back is the depth of its minimum. In r²SCAN+rVV10 the opening holds the atom 1.3 eV more tightly than the perfect sheet does, so getting away costs more than passing.", "r²SCAN+rVV10": 0.0}, {"member": "a four-atom hole (one N and its three neighbours)", "note": "From above the atom relaxes as far as it does from below, so no barrier was found on the way in. What holds it back is the depth of its minimum. In r²SCAN+rVV10 the opening holds the atom 7.8 eV more tightly than the perfect sheet does, so getting away costs more than passing.", "r²SCAN+rVV10": 0.0}, {"member": "a four-atom hole (one N and its three neighbours) whose 6 rim atoms are replaced by O", "r²SCAN+rVV10": 0.67, "HSE06+rVV10": 0.55, "rev-vdW-DF2": 0.46, "RPBE": 0.8}, {"member": "a four-atom hole (one N and its three neighbours) whose 6 rim atoms each carry one H", "r²SCAN+rVV10": 1.11, "HSE06+rVV10": 1.21, "rev-vdW-DF2": 1.06, "RPBE": 1.17}, {"member": "a six-atom hole (one ring)", "note": "From above the atom relaxes as far as it does from below, so no barrier was found on the way in. What holds it back is the depth of its minimum. In r²SCAN+rVV10 the opening holds the atom 4.4 eV more tightly than the perfect sheet does, so getting away costs more than passing.", "r²SCAN+rVV10": 0.0}, {"member": "a six-atom hole (one ring) whose 6 rim atoms each carry one H", "r²SCAN+rVV10": 1.05, "HSE06+rVV10": 1.18, "rev-vdW-DF2": 0.88, "RPBE": 1.01}], "agreement": {"margin": 0.1, "all methods": {"on_each_member's_sign": {"agree": 11, "disagree": 0}, "on_each_pair's_order": {"agree": 49, "disagree": 2, "too_close_to_tell": 4}}, "HSE06+rVV10 against r²SCAN+rVV10": {"on_each_member's_sign": {"agree": 11, "disagree": 0}, "on_each_pair's_order": {"agree": 51, "disagree": 1, "too_close_to_tell": 3}, "mean_difference": 0.174, "mean_absolute_difference_as_percent_of_the_mean_size": 11.4, "mean_absolute_difference_in_changes_between_members_as_percent_of_their_mean_size": 14.0}, "rev-vdW-DF2 against r²SCAN+rVV10": {"on_each_member's_sign": {"agree": 11, "disagree": 0}, "on_each_pair's_order": {"agree": 49, "disagree": 1, "too_close_to_tell": 5}, "mean_difference": -0.172, "mean_absolute_difference_as_percent_of_the_mean_size": 9.4, "mean_absolute_difference_in_changes_between_members_as_percent_of_their_mean_size": 12.8}, "RPBE against r²SCAN+rVV10": {"on_each_member's_sign": {"agree": 11, "disagree": 0}, "on_each_pair's_order": {"agree": 51, "disagree": 1, "too_close_to_tell": 3}, "mean_difference": -0.0827, "mean_absolute_difference_as_percent_of_the_mean_size": 8.2, "mean_absolute_difference_in_changes_between_members_as_percent_of_their_mean_size": 13.1}}}, {"quantity": "the atom's binding energy in the deepest minimum that was found at the opening with the sheet's atoms in their places, from the free atom (positive where it binds), in eV", "methods_and_checks": ["Plane-wave PAW DFT in our DFT code, on a neutral, free-standing sheet. r²SCAN+rVV10 (in TaS₂ and NbS₂, rev-vdW-DF2) relaxed the minima and paths, which the learned potential PET-MAD-S 1.6 proposed, and the other functionals are single points at its structures. The barriers are unchecked, as we found no measured one for a metal's passage through a known opening. Against related measurements, mostly on supported sheets or bulk crystals, r²SCAN+rVV10 missed two of our marks. Taking a top under the free atom's energy plus 0.3 eV as passable, it gave 4 of 5 reported outcomes (3 of them inferred with DFT's help), but not the only one that was blocked, Au at bilayer silica. For K on graphene it gave a binding 46% (0.46 eV) stronger, and a height just over 7% lower, than those on graphite, against marks of 25% and 7%. It met our marks on 6 bond lengths in graphene's holes (1.2% off on average; 4 are EXAFS fits of N-doped carbon powders) and on adatoms' sites and magnetism (5 of 6 right, but not Co's site). The search can miss a lower path or minimum. A second one, with other random starts and twice the effort, moved 5 of 58 random cases' barriers by over 0.1 eV: one down by 0.4 eV (53%), and four up by 8 to 14%. Another learned potential led DFT to a barrier over 0.1 eV lower in 2 of 27 (by 4 to 5%), and to such a deeper minimum in 1 of 28 (by 7% of its binding). Cells about twice as large moved 10 barriers by 0.05 eV on average (1.5% of their mean, but 45% of the smallest), and their binding energies by up to 7%, though the cases that depend most on the k-mesh weren't among them. In 4 cases VASP, on the same structures, differed by up to 0.02 eV in the barrier (at most 8%) and up to 0.13 eV in the binding energy (29% of that one)."], "members": [{"member": "a 21.8° tilt boundary of pentagons and heptagons, with B–B bonds", "r²SCAN+rVV10": 0.66, "HSE06+rVV10": 0.54, "rev-vdW-DF2": 0.68, "RPBE": 0.34}, {"member": "a 21.8° tilt boundary of pentagons and heptagons, with N–N bonds", "r²SCAN+rVV10": 1.75, "HSE06+rVV10": 1.32, "rev-vdW-DF2": 1.9, "RPBE": 1.68}, {"member": "no defect", "r²SCAN+rVV10": 0.26, "HSE06+rVV10": 0.19, "rev-vdW-DF2": 0.24, "RPBE": -0.13}, {"member": "a single B vacancy", "r²SCAN+rVV10": 9.15, "HSE06+rVV10": 9.04, "rev-vdW-DF2": 9.37, "RPBE": 8.67}, {"member": "a single B vacancy whose 3 rim atoms are replaced by O", "r²SCAN+rVV10": 0.46, "HSE06+rVV10": 0.29, "rev-vdW-DF2": 0.35, "RPBE": -0.22}, {"member": "a single N vacancy", "r²SCAN+rVV10": 1.98, "HSE06+rVV10": 1.62, "rev-vdW-DF2": 2.4, "RPBE": 1.82}, {"member": "a divacancy", "r²SCAN+rVV10": 6.69, "HSE06+rVV10": 6.65, "rev-vdW-DF2": 6.68, "RPBE": 5.95}, {"member": "a four-atom hole (one B and its three neighbours)", "r²SCAN+rVV10": 1.57, "HSE06+rVV10": 1.33, "rev-vdW-DF2": 1.61, "RPBE": 1.03}, {"member": "a four-atom hole (one N and its three neighbours)", "r²SCAN+rVV10": 8.09, "HSE06+rVV10": 7.49, "rev-vdW-DF2": 7.18, "RPBE": 6.24}, {"member": "a four-atom hole (one N and its three neighbours) whose 6 rim atoms are replaced by O", "r²SCAN+rVV10": 0.44, "HSE06+rVV10": 0.31, "rev-vdW-DF2": 0.35, "RPBE": -0.12}, {"member": "a four-atom hole (one N and its three neighbours) whose 6 rim atoms each carry one H", "r²SCAN+rVV10": 0.31, "HSE06+rVV10": 0.23, "rev-vdW-DF2": 0.29, "RPBE": -0.1}, {"member": "a six-atom hole (one ring)", "r²SCAN+rVV10": 4.61, "HSE06+rVV10": 4.39, "rev-vdW-DF2": 4.6, "RPBE": 4.15}, {"member": "a six-atom hole (one ring) whose 6 rim atoms each carry one H", "r²SCAN+rVV10": 0.32, "HSE06+rVV10": 0.23, "rev-vdW-DF2": 0.3, "RPBE": -0.05}], "agreement": {"margin": 0.1, "all methods": {"on_each_member's_sign": {"agree": 8, "disagree": 3, "too_close_to_tell": 2}, "on_each_pair's_order": {"agree": 67, "disagree": 2, "too_close_to_tell": 9}}, "HSE06+rVV10 against r²SCAN+rVV10": {"on_each_member's_sign": {"agree": 13, "disagree": 0}, "on_each_pair's_order": {"agree": 68, "disagree": 0, "too_close_to_tell": 10}, "mean_difference": -0.205, "mean_absolute_difference_as_percent_of_the_mean_size": 7.3, "mean_absolute_difference_in_changes_between_members_as_percent_of_their_mean_size": 5.2}, "rev-vdW-DF2 against r²SCAN+rVV10": {"on_each_member's_sign": {"agree": 13, "disagree": 0}, "on_each_pair's_order": {"agree": 70, "disagree": 0, "too_close_to_tell": 8}, "mean_difference": -0.0262, "mean_absolute_difference_as_percent_of_the_mean_size": 5.6, "mean_absolute_difference_in_changes_between_members_as_percent_of_their_mean_size": 8.1}, "RPBE against r²SCAN+rVV10": {"on_each_member's_sign": {"agree": 8, "disagree": 3, "too_close_to_tell": 2}, "on_each_pair's_order": {"agree": 68, "disagree": 2, "too_close_to_tell": 8}, "mean_difference": -0.541, "mean_absolute_difference_as_percent_of_the_mean_size": 19.4, "mean_absolute_difference_in_changes_between_members_as_percent_of_their_mean_size": 11.9}}}]}